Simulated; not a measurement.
{"formula": "Ta5Si3N", "space_group": "P6_3/mcm", "property": "relaxed structure and formation energy", "method": {"name": "r²SCAN", "program": "dft", "known_error": "On alloys and other crystals with few anions or none in our tests, it missed measured formation enthalpies by 0.05 eV per atom and volumes by 1.5% on average. Its competing phases and elements may have used one too. Put on one zero, their energies agreed within 0.13 meV per atom in nine of ten, but about one magnetic run in fifty ended in another state."}, "notes": ["A learned potential took the relaxation's first steps, and DFT finished it. No distortion of lower symmetry was looked for, except any that an order of spins or orbitals brings, so the crystal may be unstable against one.", "The values with spin–orbit coupling rest on a further run, with no atom moved. All the others leave it out.", "The hull is built from a list of measured and predicted phases of these elements, in the same method. Most of those were relaxed by a learned potential and then loosely by DFT, which in a few left the potential's cell as it was.", "In our tests the cohesive energies of 22 transition metals missed by 0.4 eV per atom on average, and a compound carries its elements' errors in proportion.", "The states at the Fermi level are averaged over about 0.1 eV.", "A label such as Ta1 counts that element's sites, in the structure's order.", "The formation energy is relative to bcc Ta, diamond Si and N₂ molecules.", "Our list of phases has no other structure of this formula, so none was compared.", "The relaxed crystal is itself among the listed phases, one from the Materials Project."], "structure": {"cell": {"a": 7.437, "c": 5.376}, "sites": [["Ta", "4d", "1/3", "2/3", 0], ["Ta", "6g", 0.2352, 0, 0.25], ["Si", "6g", 0.5947, 0, 0.25], ["N", "2b", 0, 0, 0]], "relaxed_in": "r²SCAN", "before_relaxation": {"source": "a calculated one from the Materials Project", "space_group": "P6_3/mcm", "cell": {"a": 7.473, "c": 5.419}, "sites": [["Ta", "4d", "1/3", "2/3", 0], ["Ta", "6g", 0.2351, 0, 0.25], ["Si", "6g", 0.5953, 0, 0.25], ["N", "2b", 0, 0, 0]]}}, "values": {"formation_energy_eV_per_atom": -0.75, "energy_above_hull_meV_per_atom": 57, "cohesive_energy_eV_per_atom": 7.26, "band_gap_eV": 0.0, "states_at_fermi_level_per_eV_per_atom": 0.33, "unenhanced_sommerfeld_coefficient_mJ_per_K2_per_mol_of_atoms": 0.78, "density_g_per_cm3": 12.93, "volume_Å3_per_atom": 14.31, "magnetic_order": "none", "formation_energy_with_spin_orbit_eV_per_atom": -0.749, "band_gap_with_spin_orbit_eV": 0.0, "states_at_fermi_level_with_spin_orbit_per_eV_per_atom": 0.33, "dimensions_of_bonding": 3, "is_polar": false, "nearest_neighbours_Å": {"Ta–N": 2.21, "Ta–Si": 2.62}, "neighbours": {"Ta1": "6 Si at 2.63 Å and 8 Ta (2 at 2.69 and 6 at 3.21 Å)", "Ta2": "2 N at 2.21 Å (75° apart), 5 Si (2 at 2.62, 1 at 2.67 and 2 at 2.97 Å) and 10 Ta (2 at 3.03 and 8 at 3.21 Å)", "Si": "9 Ta at 2.62 to 2.97 Å", "N": "6 Ta at 2.21 Å [NTa₆ octahedron, angles 87 to 93°]"}, "shortest_distances_of_other_pairs_Å": {"Si–Si": 3.03}, "lowest_mixture_of_other_formulas": [{"formula": "Ta5Si3", "space_group": "I4/mcm", "share_of_atoms": 0.79, "formation_energy_eV_per_atom": -0.669, "structure_is_from": "the Materials Project"}, {"formula": "TaN", "space_group": "P-62m", "share_of_atoms": 0.123, "formation_energy_eV_per_atom": -1.359, "structure_is_from": "the Materials Project"}, {"formula": "Si3N4", "space_group": "P6_3/m", "share_of_atoms": 0.086, "formation_energy_eV_per_atom": -1.283, "structure_is_from": "the Materials Project"}], "energy_above_that_mixture_meV_per_atom": 57}, "notes_on_the_results": {"notes": ["No lower state came from starting with parallel spins."]}, "run_times": {"relaxation_and_ground_state": ["The learned potential PET-MAD, first guess at the structure, which DFT may not use (18 atoms): 15 s on 4 vCPUs (Intel Xeon).", "r²SCAN single point, 5 runs (18 atoms): from 10 s (45 k-points, spin-polarised) to 30 s (441 k-points) on 4 vCPUs, summing to 95 s.", "r²SCAN relaxation (18 atoms, 175 k-points, 5 steps): 8 s on 16 vCPUs (Intel Xeon).", "r²SCAN relaxation (18 atoms, 441 k-points, 4 steps): 3 s on one H100 GPU.", "r²SCAN single point with band energies (18 atoms, 216 k-points, bands at 96 k-points): 48 s on 4 vCPUs (Intel Xeon Platinum 8259CL).", "r²SCAN single point with density of states (18 atoms, 96 k-points, 768-point k-mesh for the density of states): 6 s on 16 vCPUs (AMD EPYC).", "r²SCAN+SOC single point with density of states (18 atoms, 96 k-points, 768-point k-mesh for the density of states): 3 s on one H100 GPU.", "Together these used 14 vCPU-minutes and 7 s of an H100."]}}